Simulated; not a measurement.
{"formula": "S2Cl2", "space_group": "Fdd2", "property": "spin–orbit splittings at the band edges", "method": {"name": "r²SCAN with spin–orbit coupling", "program": "dft", "known_error": "In our tests on 11 semiconductors with no atom heavier than tellurium, r²SCAN's split-off energies were typically 5% under the measured ones (in Carrier and Wei, arXiv:cond-mat/0403409), while its gaps are usually too narrow, and its spin splittings have had only one test against measurement (Sakano et al., arXiv:1205.3005)."}, "notes": ["The bands, and so the gap, were made self-consistent with spin–orbit coupling, with no atom moved.", "Coordinates of k are in the reciprocal axes of the conventional cell.", "The remaining notes are on the crystal's structure and ground state.", "In a crystal of molecules, the gap in r²SCAN+rVV10 was typically 35 to 45% narrower than by G₀W₀ in our tests."], "structure": {"cell": {"a": 17.045, "b": 21.261, "c": 4.669}, "sites": [["S", "16b", 0.0191, 0.1569, 0], ["S", "16b", 0.0717, 0.3167, 0.714], ["Cl", "16b", 0.0162, 0.416, 0.2231], ["Cl", "16b", 0.1162, 0.0011, 0.2139]], "relaxed_in": "r²SCAN+rVV10", "starting_structure": "a measured one from the Crystallography Open Database"}, "values": {"r²SCAN_gap_without_the_coupling_eV": 2.87, "r²SCAN_gap_with_the_coupling_eV": 2.87, "valence_top_at": "near k = (0, 0, 0.56)", "conduction_bottom_at": "near k = (0.92, 0.92, 0.14)", "valence_spin_splitting_meV": 0, "conduction_spin_splitting_meV": 2}, "ground_state": {"method": "r²SCAN+rVV10", "program": "dft", "energy_above_hull_meV_per_atom": 0, "magnetic_order": "none"}, "notes_on_the_results": {"notes": ["Without the coupling, neither edge is a threefold level that lies clear of the other bands, so no split-off energy is given.", "Spins at the valence edge: the band's two branches lie within 1 meV of each other. The edge is a valley away from the k-points at which time reversal makes them meet, so it has no linear coefficient.", "Spins at the conduction edge: the band's two branches lie 1.9 meV apart. The edge lies 0.191 Å⁻¹ from the zone-boundary point k = (1, 1, 0), where time reversal makes them meet, and 70 meV lower than the band there. That is more than the splitting, so the edge has been moved by something else, and no linear coefficient describes it."]}, "run_times": {"this_property": ["r²SCAN single point, 2 runs (16 atoms): 12 s (24 k-points) and 27 s (135 k-points) on 4 vCPUs (AMD EPYC).", "r²SCAN single point with band energies (16 atoms, 24 k-points, bands at 56 k-points): 12 s on 16 vCPUs (AMD EPYC).", "r²SCAN single point with band energies, 2 runs (16 atoms, 24 k-points): 18 s (bands at 15 k-points) and 22 s (bands at 28 k-points) on 4 vCPUs (AMD EPYC).", "r²SCAN+SOC single point with band energies (16 atoms, 24 k-points, with a search for the band edges over many further k-points): 41 s on 16 vCPUs (AMD EPYC).", "Together these used 19 vCPU-minutes."]}}